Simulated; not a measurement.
{"series": "β-hydride elimination, as the face changes (reaction: C₂H₅* → H* + C₂H₄(g); crystal: diamond; cover of the other sites: H; other atom's group: H)", "what_changes": "the face", "about": "These values are gathered from the members' own records, and the series may have further members that aren't given here. A pair of members is compared in the methods that have both. The methods disagree on it if two put it in opposite orders, each by more than any stated margin, and it's otherwise too close to tell if one is within that margin. Signs are counted likewise. A percentage is null where the mean size is within the margin. Agreement between methods doesn't show that they're right.", "quantities": [{"quantity": "the reaction energy, in eV", "methods_and_checks": ["Plane-wave PAW DFT on slabs in VASP 6.6.1, with no zero-point terms. A learned potential proposed the structures, r²SCAN+rVV10 converged them, and any other method is a single point on those. Too few measurements were found to check this sort of step. Against 2 barriers to ethylene's leaving from ethyl groups on Si(001), with and without Ge, with zero-point terms added and the lowest of our mechanisms for each, r²SCAN+rVV10 was off by 0.06 eV on average (3% of their mean size), and too high in 1. On the same structures the error was 0.17 eV (9%) in HSE06-D3(BJ), 0.16 eV (8%) in rev-vdW-DF2, 0.59 eV (31%) in RPBE. Both references rest on desorption peaks with an assumed prefactor, and are uncertain by about 15%. These checks, and any counts of repeated searches, are from calculations in our DFT code, another code. On our DFT code's structures for 81 cases, VASP's barriers and energies differed from that code's by a mean 0.016 eV in r²SCAN+rVV10 (1.4% of their mean size), by 0.009 eV or less in HSE06-D3(BJ) and RPBE (under 1%), and by 0.031 eV in rev-vdW-DF2 (3%). In the 38 quickest of 64 cases that were repeated whole, r²SCAN+rVV10's values differed by a median 0.013 eV (1%). But three of those searches ended with another path or site, and had values up to fourfold, or 1.5 eV, apart. RPBE has no dispersion term, so can put a state that dispersion binds, as it does a large adsorbed molecule, far too high. The methods' agreement is therefore also counted without it."], "members": [{"member": "(110), at two bonded surface atoms (C–C₂H₅ and C–H)", "r²SCAN+rVV10": 0.29, "HSE06-D3(BJ)": 0.33, "rev-vdW-DF2": 0.22, "RPBE": -0.58}, {"member": "(111), at two neighbouring top atoms (C–C₂H₅ and C–H)", "r²SCAN+rVV10": 0.51, "HSE06-D3(BJ)": 0.57, "rev-vdW-DF2": 0.44, "RPBE": -0.36}], "agreement": {"margin": 0.03, "all methods but RPBE": {"on_each_member's_sign": {"agree": 2, "disagree": 0}, "on_each_pair's_order": {"agree": 1, "disagree": 0}}, "all methods": {"on_each_member's_sign": {"agree": 0, "disagree": 2}, "on_each_pair's_order": {"agree": 1, "disagree": 0}}, "HSE06-D3(BJ) against r²SCAN+rVV10": {"on_each_member's_sign": {"agree": 2, "disagree": 0}, "on_each_pair's_order": {"agree": 1, "disagree": 0}, "mean_difference": 0.05, "mean_absolute_difference_as_percent_of_the_mean_size": 12.5, "mean_absolute_difference_in_changes_between_members_as_percent_of_their_mean_size": 9.1}, "rev-vdW-DF2 against r²SCAN+rVV10": {"on_each_member's_sign": {"agree": 2, "disagree": 0}, "on_each_pair's_order": {"agree": 1, "disagree": 0}, "mean_difference": -0.07, "mean_absolute_difference_as_percent_of_the_mean_size": 17.5, "mean_absolute_difference_in_changes_between_members_as_percent_of_their_mean_size": 0.0}, "RPBE against r²SCAN+rVV10": {"on_each_member's_sign": {"agree": 0, "disagree": 2}, "on_each_pair's_order": {"agree": 1, "disagree": 0}, "mean_difference": -0.87, "mean_absolute_difference_as_percent_of_the_mean_size": 217.5, "mean_absolute_difference_in_changes_between_members_as_percent_of_their_mean_size": 0.0}}}]}